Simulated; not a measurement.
{"formula": "Cr4RhPd", "space_group": "F-43m", "property": "Bader charges", "method": {"name": "r²SCAN, with Bader's analysis of the density", "program": "our DFT code", "known_error": "In our tests on over 100 crystals, our DFT code's and VASP's mean charges of an element differed by 0.01 e in the median, and by about 0.3 e at most, in perchlorates, where our DFT code's match a calculation with all the electrons."}, "notes": ["A Bader charge is not an oxidation state: in a salt it's usually smaller, and in an alloy it also counts how the atoms share the space.", "Our own script averages the atoms' charges, and gives any maximum of the density on a bond between two like atoms of a non-metal or metalloid to those atoms.", "Electrons between the atoms, as in an electride, count as an atom's unless the density has a maximum there.", "The remaining notes are on the crystal's structure and ground state.", "r²SCAN can give a metal moments that are too large, or that the real one lacks, and can choose the wrong order."], "caution": "The crystal's structure or ground state is in some doubt; see the notes after the results.", "values": {"mean_charges_e": {"Cr": 0.38, "Rh": -0.79, "Pd": -0.73}, "mean_basin_volumes_Å3": {"Cr": 11.3, "Rh": 18.6, "Pd": 17.9}}, "structure": {"cell": {"a": 6.889}, "sites": [["Cr", "16e", 0.6246, 0.6246, 0.6246], ["Rh", "4a", 0, 0, 0], ["Pd", "4c", 0.25, 0.25, 0.25]], "relaxed_in": "r²SCAN", "starting_structure": "a calculated one from the Alexandria database"}, "ground_state": {"method": "r²SCAN", "program": "our DFT code", "energy_above_hull_meV_per_atom": 327, "magnetic_order": "antiferromagnetic"}, "notes_on_the_results": {"notes": ["The remaining notes are on the crystal's structure and ground state.", "In its magnetic order, a distortion strains the crystal by up to 2.0% and shifts atoms by up to 0.05 Å, which is averaged out in the structure that is given."]}, "run_times": {"this_property": ["Our DFT code, r²SCAN single point with Bader charges (12 atoms, 500 k-points, spin-polarised): 52 s on 16 vCPUs (Intel Xeon)."]}}